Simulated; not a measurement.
{"formula": "LaGa2Br5", "space_group": "C2/c", "property": "effective masses", "method": {"name": "r²SCAN+rVV10 without spin–orbit coupling or phonons, as the bare bands' conductivity masses, averaged over each edge's carriers at 300 K", "program": "The DFT code and BoltzTraP2 26.3.1", "known_error": "In our tests against HSE06 with spin–orbit coupling, r²SCAN's mean masses were 8% off for the electrons of 12 semiconductors and 13% off for the holes of nine, which were mostly too light."}, "notes": ["A carrier's mass is the harmonic mean over directions.", "The distance to the next band is the least at one k-point, among the states within 0.1 eV of the edge.", "A density-of-states mass gives the effective density of states at 300 K, and can lie under the conductivity mass where a band isn't parabolic.", "Coordinates of k are in the reciprocal axes of the conventional cell.", "The remaining notes are on the crystal's structure and ground state.", "The gap of a halide in r²SCAN+rVV10 is typically 25 to 35% too narrow, by our tests."], "caution": "The crystal's structure or ground state is in some doubt; see the notes after the results.", "structure": {"cell": {"a": 13.57, "b": 7.636, "c": 11.377, "beta": 113.23}, "sites": [["La", "4a", 0, 0, 0], ["Ga", "8f", 0.1038, 0.4908, 0.2149], ["Br", "4e", 0, 0.8857, 0.25], ["Br", "8f", 0.1132, 0.3253, 0.5003], ["Br", "8f", 0.1975, 0.1955, 0.1385]], "relaxed_in": "r²SCAN+rVV10", "starting_structure": "a calculated one from the Alexandria database"}, "values": {"electron_mass_mₑ": 1.9, "electron_masses_by_direction_mₑ": {"at 12° from [10−1]": 1.3, "along b": 2.4, "along [101]": 2.5}, "electron_density_of_states_mass_mₑ": 1.5, "effective_density_of_conduction_states_at_300_K_per_cm3": 4.5e+19, "conduction_bottom_at": "Γ", "distance_to_the_next_conduction_band_eV": 0.09, "hole_mass_mₑ": 1.2, "hole_masses_by_direction_mₑ": {"at 10° from [10−1]": 0.52, "along b": 2.7, "at 20° from the normal to the ab plane": 3.4}, "hole_density_of_states_mass_mₑ": 2.7, "effective_density_of_valence_states_at_300_K_per_cm3": 1.1e+20, "valence_top_at": "near k = (0.12, 0, 0.19)", "distance_to_the_next_valence_band_eV": 0.0}, "ground_state": {"method": "r²SCAN+rVV10", "program": "dft", "energy_above_hull_meV_per_atom": 139, "magnetic_order": "none"}, "notes_on_the_results": {"notes": ["The valence band comes within 0.02 eV of its top at Γ too.", "The remaining notes are on the crystal's structure and ground state.", "The crystal's relaxation moved far from the starting structure."]}, "run_times": {"this_property": ["r²SCAN+rVV10 single point with band energies, 6 runs (16 atoms, 18 k-points): from 10 s (bands at 144 k-points) to 54 s (bands at 320 k-points) on 16 vCPUs, summing to 2.6 min.", "r²SCAN+rVV10 single point with band energies (16 atoms, 18 k-points, bands at 1 k-point): 13 s on 4 vCPUs (Intel Xeon).", "BoltzTraP2, band interpolation and Boltzmann transport (16 atoms, 18 bands, 612 irreducible k-points): 23 s on 4 vCPUs (Intel Xeon).", "Together these used 44 vCPU-minutes."]}}